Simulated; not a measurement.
{"formula": "NaLaCoWO6", "space_group": "P2_1", "property": "band gap", "method": {"name": "HSE06, without phonons or spin–orbit coupling, but for the values that name the coupling", "program": "dft", "known_error": "In our tests on 44 magnetic insulators of 3d metals, HSE06 missed the measured gap, mostly an edge of absorption, by 0.7 eV on average, and was usually too wide."}, "notes": ["Whether the gap is direct is judged in the zone of the magnetic cell, which is twice as large as the crystal's primitive cell and folds its bands.", "Excitations within a partly filled d shell can absorb light far below this gap.", "That is with the moments along c, and is only an estimate, since a magnet's band edges may be other states in the two methods.", "The remaining notes are on the crystal's structure and ground state.", "r²SCAN+U can choose the wrong magnetic order, or give one to a crystal that really has none.", "With a U, an order of the d orbitals can distort a crystal far more than it really does."], "structure": {"cell": {"a": 5.524, "b": 5.552, "c": 7.9, "beta": 90.35}, "sites": [["Na", "2a", 0.2409, 0, 0.4995], ["La", "2a", 0.2542, 0.9418, 0.9987], ["Co", "2a", 0.2514, 0.4725, 0.2544], ["W", "2a", 0.248, 0.4732, 0.7297], ["O", "2a", 0.0215, 0.7696, 0.2785], ["O", "2a", 0.0544, 0.751, 0.7161], ["O", "2a", 0.1752, 0.4874, 0.992], ["O", "2a", 0.3303, 0.4512, 0.5088], ["O", "2a", 0.4612, 0.2099, 0.7995], ["O", "2a", 0.4833, 0.1851, 0.202]], "relaxed_in": "r²SCAN+U (U = 2.3 eV on Co and 3 eV on W)", "starting_structure": "a calculated one from the Open Quantum Materials Database"}, "values": {"band_gap_eV": 3.61, "gap_type": "direct", "least_direct_gap_eV": 3.61, "band_gap_with_spin_orbit_eV": 3.55, "sizes_of_the_largest_moments_within_atomic_spheres_μB": {"Co": 2.62}}, "ground_state": {"method": "r²SCAN+U", "program": "dft", "energy_above_hull_meV_per_atom": 0, "band_gap_eV": 2.84, "band_gap_with_spin_orbit_eV": 2.78, "magnetic_order": "antiferromagnetic"}, "notes_on_the_results": {"notes": ["The gap with spin–orbit coupling is HSE06's, less the 0.06 eV that the coupling takes from the gap in r²SCAN+U on this structure.", "The remaining notes are on the crystal's structure and ground state.", "The crystal's relaxation began in space group P2_1/m with 20 atoms in the primitive cell, and didn't keep that symmetry."]}, "run_times": {"this_property": ["HSE06 single point with band energies (40 atoms, 16 k-points, bands at 1 k-point, spin-polarised): 2.0 min on 32 vCPUs (AMD EPYC)."]}}